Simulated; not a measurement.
{"formula": "YAc2MoO6", "space_group": "P2_1/c", "property": "band gap", "method": {"name": "HSE06, without phonons or spin–orbit coupling", "program": "dft", "known_error": "In our one test on a magnet of a 4d or 5d metal HSE06's gap was about 2 eV wider than the measured one, and in 44 magnetic insulators of 3d metals it missed by 0.7 eV on average."}, "notes": ["Excitations within a partly filled d shell can absorb light far below this gap.", "Spin–orbit coupling, which is left out, may change this gap.", "An atomic sphere holds only a third to three quarters of a 4d or 5d ion's spin.", "Coordinates of k are in the reciprocal axes of the conventional cell.", "The remaining notes are on the crystal's structure and ground state.", "The gap in r²SCAN+U may be too narrow, but a U on Mo or W can also open a gap in a crystal that is really a metal.", "r²SCAN+U can choose the wrong magnetic order, or give one to a crystal that really has none."], "caution": "Some of these results are doubtful; see the notes after them.", "values": {"band_gap_eV": 3.08, "gap_type": "indirect", "valence_top_at": "zone-boundary point k = (0.5, 0.5, 0)", "conduction_bottom_at": "Γ", "least_direct_gap_eV": 3.27, "least_direct_gap_at": "zone-boundary point k = (0, 0, 0.5)", "band_gap_with_spin_orbit_eV": null, "sizes_of_the_largest_moments_within_atomic_spheres_μB": {"Mo": 1.72}}, "structure": {"cell": {"a": 5.915, "b": 6.042, "c": 10.266, "beta": 124.92}, "sites": [["Y", "2a", 0, 0, 0], ["Ac", "4e", 0.2618, 0.0449, 0.7505], ["Mo", "2d", 0.5, 0, 0.5], ["O", "4e", 0.1574, 0.0361, 0.256], ["O", "4e", 0.2633, 0.7006, 0.0531], ["O", "4e", 0.3545, 0.2097, 0.0521]], "relaxed_in": "r²SCAN+U (U = 2.7 eV on Mo)", "starting_structure": "a calculated one from the Alexandria database"}, "ground_state": {"method": "r²SCAN+U", "program": "dft", "energy_above_hull_meV_per_atom": 11, "band_gap_eV": 3.42, "band_gap_with_spin_orbit_eV": 3.41, "magnetic_order": "antiferromagnetic"}, "notes_on_the_results": {"notes": ["HSE06 can hold up moments and open a false gap in a compound of a 4d or 5d metal that is really a metal, as many ruthenates and molybdates are.", "HSE06 with spin–orbit coupling isn't set up here for magnets. The change that the coupling makes in r²SCAN+U would leave a gap of 3.07 eV, but what it does to this partly filled shell there needn't hold in HSE06."]}, "run_times": {"this_property": ["HSE06 single point with band energies (20 atoms, 24 k-points, bands at 4 k-points, spin-polarised): 50 s on 32 vCPUs (Intel Xeon).", "PBEsol+U single point (20 atoms, 8 k-points, spin-polarised): 31 s on 4 vCPUs (Intel Xeon).", "HSE06 single point (20 atoms, 24 k-points, spin-polarised): 81 s on 16 vCPUs (Intel Xeon).", "Together these used 50 vCPU-minutes."]}}